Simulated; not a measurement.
{"formula": "C17H18N2O2", "space_group": "P-1", "property": "orbital make-up of the electronic states", "method": {"name": "r²SCAN+rVV10, with Löwdin's projections of the states", "program": "our DFT code", "known_error": "In our tests on 61 crystals, our DFT code and VASP agreed within 0.05 eV on a centre and 1 point on a share nine times in ten, but another choice of orbitals often changes a share by 10 to 60% of itself, and typically moves a centre by 0.1 eV, or by 0.3 for an early metal's d and 0.7 for a metal's p."}, "notes": ["Our DFT code projects the states on free atoms' orbitals, made orthogonal by Löwdin's method, and our own script averages over energy, so counts and shares are approximate.", "A shell's centre is the mean energy of the middle 80% of its filled states, over all its element's atoms, and its marks are the means around their 10% and 90% points. Its count includes its share of the bonds, so a formally empty shell has one too.", "Energies are from the valence-band top, and states are counted down to −12 eV. A shell may have gaps between its marks, so its centre is a mean and needn't be a level. Weight in a distant band can pull a mark far out, and the centre too.", "The shares of the highest filled and the lowest empty state are means over any states that are degenerate with them. Those within 0.3 eV can differ, since a flatter band nearby can outweigh that state.", "The rest of the states lies in shells that aren't named, such as most elements' outer s, or in no orbital, as between the atoms.", "The remaining notes are on the crystal's structure and ground state.", "In a crystal of molecules, the gap in r²SCAN+rVV10 was typically 35 to 45% narrower than by G₀W₀ in our tests."], "caution": "Some of these results are doubtful; see the notes after them.", "structure": {"cell": {"a": 6.277, "b": 9.825, "c": 12.205, "alpha": 111.12, "beta": 95.42, "gamma": 97.92}, "sites": [["C", "2i", -0.0182, 0.0054, 0.3323], ["C", "2i", 0.0584, 0.8737, 0.2778], ["C", "2i", 0.0833, 0.1372, 0.3254], ["C", "2i", 0.127, 0.2089, 0.0084], ["C", "2i", 0.2368, 0.3616, 0.019], ["C", "2i", 0.2358, 0.8755, 0.2189], ["C", "2i", 0.3021, 0.1214, 0.6074], ["C", "2i", 0.2608, 0.1376, 0.2664], ["C", "2i", 0.2708, 0.5147, 0.2366], ["C", "2i", 0.3144, 0.5373, 0.7189], ["C", "2i", 0.2667, 0.6549, 0.4539], ["C", "2i", 0.3413, 0.0071, 0.2126], ["C", "2i", 0.3682, 0.4346, 0.142], ["C", "2i", 0.4149, 0.459, 0.6249], ["C", "2i", 0.3765, 0.5692, 0.354], ["C", "2i", 0.4209, 0.5901, 0.8354], ["C", "2i", 0.4729, 0.9891, 0.8489], ["H", "2i", -0.0218, 0.77, 0.2799], ["H", "2i", 0.0183, 0.2374, 0.3654], ["H", "2i", 0.1071, 0.4217, 0.0092], ["H", "2i", 0.1531, 0.5602, 0.7016], ["H", "2i", 0.1514, -0.0117, 0.9504], ["H", "2i", 0.107, 0.5334, 0.218], ["H", "2i", 0.1956, 0.1722, 0.5641], ["H", "2i", 0.1318, 0.5823, 0.4677], ["H", "2i", 0.1979, 0.7418, 0.4353], ["H", "2i", 0.331, 0.418, 0.5341], ["H", "2i", 0.2937, 0.7733, 0.1756], ["H", "2i", 0.3675, 0.1984, 0.6983], ["H", "2i", 0.3387, 0.3538, 0.9504], ["H", "2i", 0.3377, 0.2402, 0.2608], ["H", "2i", 0.3432, 0.6541, 0.9078], ["H", "2i", 0.4353, 0.0937, 0.5575], ["H", "2i", 0.3979, 0.8818, 0.8492], ["H", "2i", 0.379, 0.7073, 0.5375], ["O", "2i", 0.0381, 0.8073, 0.9463], ["O", "2i", 0.1886, 0.9854, 0.6071], ["N", "2i", 0.2221, 0.0923, 0.9545], ["N", "2i", 0.399, 0.108, 0.9007]], "relaxed_in": "r²SCAN+rVV10", "starting_structure": "a measured one from the Crystallography Open Database"}, "values": {"filled_shells": {"C 2p": {"electrons_per_atom": 2.8, "centre_eV": -5.2, "lower_mark_eV": -9.4, "upper_mark_eV": -1.5}, "H 1s": {"electrons_per_atom": 0.7, "centre_eV": -5.94, "lower_mark_eV": -9.9, "upper_mark_eV": -3.2}, "O 2p": {"electrons_per_atom": 4.4, "centre_eV": -4.23, "lower_mark_eV": -7.9, "upper_mark_eV": -1.1}, "N 2p": {"electrons_per_atom": 3.4, "centre_eV": -5.48, "lower_mark_eV": -10.7, "upper_mark_eV": -0.9}}, "shares_within_0.3_eV_of_the_valence_band_top_percent": {"C 2p": 51, "N 2p": 26, "O 2p": 20, "H 1s": 2, "the rest": 1}, "shares_within_0.3_eV_of_the_conduction_band_bottom_percent": {"C 2p": 68, "N 2p": 18, "O 2p": 8, "H 1s": 2, "the rest": 4}, "shares_of_the_highest_filled_state_percent": {"C 2p": 57, "N 2p": 26, "O 2p": 16, "H 1s": 1, "the rest": 1}, "shares_of_the_lowest_empty_state_percent": {"C 2p": 70, "N 2p": 17, "O 2p": 6, "H 1s": 2, "the rest": 4}}, "ground_state": {"method": "r²SCAN+rVV10", "program": "our DFT code", "energy_above_hull_meV_per_atom": 191, "magnetic_order": "none"}, "notes_on_the_results": {"notes": ["What a shell has below the lowest energy that is counted, as in the 2s bands of N, O and F, is left out, so its count can be short. That limit may run through a band here, so the marks and centres of N 2p may depend on it.", "The remaining notes are on the crystal's structure and ground state.", "The crystal's relaxation moved far from the starting structure.", "Its volume ends 7% smaller than in the measured structure from which it began. The calculation leaves out thermal and zero-point expansion."]}, "run_times": {"this_property": ["Our DFT code, r²SCAN+rVV10 single point with density of states (78 atoms, 36 k-points, 270-point k-mesh for the density of states): 2.7 min on 16 vCPUs (AMD EPYC)."]}}